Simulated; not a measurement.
{"material": "amorphous SiO₂/largely crystalline HfO₂ with an oxide layer of 50% La and 50% W, at 10.9×10¹⁴ cations/cm²", "family": "thinner and thicker dipole layers between amorphous silica and largely crystalline hafnia", "design": {"dopant": "W", "codopant": "La", "share": 50, "cations": 12}, "added_cations_1e14_per_cm2": {"La": 5.44, "W": 5.44}, "method": "Learned potentials made this structure. NEP89 quenched the two films, and PET-MAD relaxed them, and then, with every mass set to 25 u, melted the middle of the stack at 5000 K, held it at 3200 K for 4.5 ps, cooled it to 1400 K in 9 ps and then to 100 K, and relaxed it. r²SCAN at 500 eV (PAW, Γ point, dipole correction) then relaxed it for up to 12 steps, towards 0.12 eV/Å. Atoms tagged 0 stayed where the potentials put them, and those tagged 2 moved as one body. The undoped stacks' and crystalline oxides' values were calculated beforehand in the DFT code, with the same PAW files. A threshold shift is the vacuum step of a blank, which is the same stack with a layer of HfO₂, less this stack's. The blank's layer has as many cations as this one. What HSE06 adds to the blank is taken from a blank with eight. No cell was tested for whether bonds still join the silica to the hafnia.", "check_against_measurements": "At this dose the method failed its check. With La, Al and Y, mean shifts from the blank were 0.37 V off, where predicting no shift gives 0.29, though the three came out in the measured order. From the stack with no layer, which wasn't the check's zero, they were 0.20 V off. The measured values were interpolated or scaled from other doses, and the other elements and quantities are unchecked at this one. Measured with La alone, in other stacks: −55 mV for each 10¹⁴/cm² (Suarez-Segovia et al., IEEE Electron Device Letters), and −0.35 V from a cap of unknown dose (Sato et al., VLSI Symposium 2008). No measured shift was compared for W.", "limits": "There is no silicon channel, gate metal or fixed charge, and the layer was put at the interface by hand. The potentials have no explicit long-range electrostatics. PET-MAD's energies favour large dipoles more than r²SCAN's do, so it probably exaggerates differences between layers. The slab's free faces can set its gap. The melt's height is fixed by an assumed volume for each oxide, which the added thickness mostly repeats.", "note": "This is one small glass. Its step scatters from glass to glass by 0.6 to 1.2 V, depending on the layer, so only the mean of many is a prediction. A state's shares are as the DFT code divides it among the atoms, and another division would give other shares.", "zero_of_the_shifts": "The blank only adds HfO₂ to HfO₂, which should shift nothing, yet its vacuum step lies 0.41 ± 0.05 V from that of the stack with no layer, for an unknown cause. So the zero of these shifts is unsure by about that much, and those from the blank were mostly more negative than the measured ones.", "threshold_shift_of_all_cells_V": {"mean": -0.725, "standard_error": 0.071, "cells": 125, "mean_from_the_stack_with_no_layer": -0.318}, "r2SCAN": {"vacuum_step_hafnia_less_silica_eV": -0.79, "slab_gap_eV": 2.847, "highest_filled_state_shares": {"O": 0.95, "Si": 0.0, "Hf": 0.05, "W": 0.0, "La": 0.0}, "lowest_empty_state_shares": {"O": 0.41, "Si": 0.02, "Hf": 0.0, "W": 0.55, "La": 0.02}, "threshold_shift_V": -0.896, "largest_force_left_eV_per_angstrom": 1.211, "dopants": {"La": {"effective_coordination_number": 5.17, "oxygen_bond_angstrom": 2.416, "share_of_its_oxygens_on_Si": 0.43, "share_of_its_oxygens_on_Hf": 0.18}, "W": {"effective_coordination_number": 4.19, "oxygen_bond_angstrom": 1.811, "share_of_its_oxygens_on_Si": 0.23, "share_of_its_oxygens_on_Hf": 0.27}}, "Si_O_Si_bridges": 40, "oxygens_on_one_Si": 16, "O_O_bonds": 0}, "structure_from_the_learned_potentials": {"cell_angstrom": [10.5, 10.5, 32.0], "elements": "O O O O O Si O Si O O O O Si O Si O Si O Si O O O O Si O Si Si Si O Si O O O Si O Si Si O Si Si O O Si O O Si O Si O O O O O O O Si Si O O O O Si O O O O O O Si O O Si O Hf O O O O Hf Hf O O Hf O O Hf O O Hf O Hf O O O O O Hf O Hf O O O O O O O Hf O O O Hf Hf Hf O O Hf O Hf Hf O O O Hf Hf Hf O O O O O O Hf Hf Hf O O Hf O O O O O O Hf O O O O O O O O W O La La O W O O La O O La La O W O O O O W La O O O W W O O O O O", "tags": "000101110101011001100000000101101110000000101101110011000101111110111101122221211211221121212222121122221221211221121212221111222112111211111212111111111111111111111111111111111111111", "positions_angstrom": [[1.98, 3.914, 8.001], [7.871, 2.614, 8.118], [5.545, 5.747, 6.622], [5.372, 7.956, 10.428], [4.013, 0.08, 6.042], [1.98, 0.924, 12.408], [3.365, 3.811, 10.63], [9.613, 3.223, 15.603], [9.98, 6.447, 5.241], [10.18, 2.641, 16.96], [4.756, 4.007, 8.39], [6.692, 0.438, 12.054], [0.583, 4.335, 8.73], [5.693, 4.522, 11.06], [3.827, 7.905, 10.947], [0.914, 9.46, 8.98], [7.845, 2.907, 6.503], [0.446, 1.243, 12.868], [2.189, 10.309, 9.566], [8.814, 4.104, 5.982], [8.344, 1.584, 5.668], [6.611, 7.559, 8.3], [1.002, 4.284, 5.587], [5.262, 9.753, 6.658], [1.362, 9.98, 6.466], [8.335, 0.04, 6.19], [10.143, 5.045, 6.081], [9.966, 0.789, 14.057], [5.351, 8.254, 6.035], [5.442, 0.446, 15.14], [10.412, 6.491, 13.679], [2.798, 0.661, 8.294], [1.822, 7.805, 14.667], [7.332, 9.759, 12.998], [9.129, 2.091, 14.55], [9.176, 7.733, 5.879], [5.084, 4.227, 6.82], [10.095, 8.07, 7.176], [2.203, 3.553, 6.412], [0.196, 9.522, 7.531], [6.27, 3.27, 6.252], [4.989, 9.603, 8.245], [6.816, 0.995, 10.534], [9.394, 0.018, 7.445], [8.225, 1.786, 10.44], [4.906, 3.583, 9.985], [2.123, 1.965, 6.107], [2.385, 5.079, 10.964], [8.879, 10.175, 13.496], [6.928, 10.065, 9.707], [6.756, 10.362, 6.53], [8.835, 9.25, 5.261], [3.129, 6.482, 10.628], [3.944, 10.254, 14.974], [10.26, 2.956, 8.903], [2.582, 0.539, 6.695], [6.294, 7.138, 6.752], [3.111, 9.14, 10.235], [7.734, 7.048, 6.071], [0.225, 0.029, 15.268], [8.439, 4.43, 10.216], [7.253, 5.355, 15.341], [10.429, 8.386, 17.6], [2.033, 5.086, 12.602], [1.894, 0.83, 10.768], [10.331, 5.324, 7.683], [5.549, 2.036, 10.169], [0.997, 5.02, 10.148], [8.698, 3.024, 9.473], [6.096, 5.148, 16.487], [3.7, 4.014, 6.004], [6.026, 8.815, 9.195], [7.09, 7.536, 21.167], [1.76, 7.305, 25.232], [5.257, 0.622, 26.759], [0.009, 0.935, 24.933], [5.256, 3.429, 26.697], [10.494, 5.077, 21.103], [8.76, 2.054, 25.227], [8.69, 1.003, 21.381], [8.398, 4.25, 15.862], [1.757, 0.622, 26.754], [3.459, 3.605, 22.626], [8.504, 10.031, 16.764], [5.261, 8.682, 26.706], [5.26, 7.306, 25.236], [1.887, 2.262, 19.169], [3.878, 8.46, 18.301], [3.51, 9.97, 26.331], [6.958, 2.381, 21.028], [0.011, 9.972, 26.329], [5.164, 4.81, 22.409], [3.509, 0.936, 24.939], [8.76, 5.869, 26.757], [5.255, 5.868, 26.759], [7.013, 8.714, 24.754], [1.667, 6.318, 21.375], [0.009, 6.188, 24.937], [1.6, 0.972, 21.21], [5.218, 10.09, 22.91], [1.758, 5.868, 26.752], [3.509, 6.189, 24.937], [1.756, 3.429, 26.692], [7.009, 6.19, 24.944], [10.456, 2.289, 21.134], [3.503, 3.458, 24.742], [0.007, 4.718, 26.322], [1.755, 7.567, 23.058], [0.009, 8.709, 24.751], [10.483, 7.579, 21.154], [0.014, 3.677, 22.605], [3.505, 4.719, 26.323], [5.258, 2.054, 25.23], [8.688, 2.311, 23.033], [5.288, 7.563, 23.052], [7.011, 9.972, 26.335], [5.269, 2.329, 23.067], [1.758, 2.054, 25.223], [5.315, 0.954, 21.385], [1.762, 8.68, 26.701], [8.758, 3.43, 26.696], [0.004, 3.46, 24.738], [10.484, 8.992, 22.619], [5.417, 6.381, 21.138], [7.0, 8.94, 22.67], [4.877, 3.048, 18.847], [7.007, 3.463, 24.744], [7.009, 0.939, 24.946], [8.761, 8.681, 26.709], [3.548, 2.228, 21.098], [3.031, 4.696, 20.647], [7.007, 4.719, 26.328], [7.002, 3.683, 22.571], [3.541, 8.844, 22.606], [1.782, 10.071, 22.686], [8.764, 0.623, 26.756], [8.828, 6.285, 21.476], [1.754, 2.295, 23.016], [3.542, 7.319, 21.167], [10.339, 10.344, 21.042], [6.904, 8.755, 18.527], [3.518, 8.712, 24.749], [7.947, 6.801, 15.446], [8.76, 7.308, 25.237], [5.227, 0.416, 19.204], [6.44, 9.915, 14.355], [2.813, 4.514, 17.865], [5.361, 5.837, 19.179], [3.967, 7.941, 12.573], [3.682, 10.152, 20.946], [2.972, 0.44, 17.411], [2.979, 2.065, 12.913], [3.305, 8.693, 14.157], [8.776, 7.554, 23.102], [7.398, 5.898, 11.722], [9.544, 8.296, 15.115], [7.004, 10.321, 21.17], [3.569, 10.101, 18.844], [8.745, 10.096, 22.929], [0.534, 6.038, 16.352], [4.199, 6.372, 17.138], [5.946, 0.425, 16.699], [0.384, 3.976, 14.735], [4.474, 3.594, 13.51], [6.946, 4.256, 18.704], [4.426, 7.734, 15.16], [7.224, 10.337, 17.961], [1.785, 10.181, 19.482], [7.489, 8.25, 12.488], [5.393, 1.956, 14.627], [9.173, 6.016, 18.768], [1.27, 5.494, 14.319], [0.382, 0.573, 17.647], [2.935, 5.287, 15.052], [8.738, 4.839, 22.907], [8.273, 0.871, 19.078], [0.15, 6.674, 18.008], [3.193, 3.492, 19.245], [6.73, 5.009, 13.822], [1.82, 4.856, 22.837], [1.527, 6.553, 19.116], [2.351, 9.941, 12.992], [7.238, 5.023, 20.889]]}, "structure_after_r2SCAN": {"cell_angstrom": [10.5, 10.5, 32.0], "elements": "O O O O O Si O Si O O O O Si O Si O Si O Si O O O O Si O Si Si Si O Si O O O Si O Si Si O Si Si O O Si O O Si O Si O O O O O O O Si Si O O O O Si O O O O O O Si O O Si O Hf O O O O Hf Hf O O Hf O O Hf O O Hf O Hf O O O O O Hf O Hf O O O O O O O Hf O O O Hf Hf Hf O O Hf O Hf Hf O O O Hf Hf Hf O O O O O O Hf Hf Hf O O Hf O O O O O O Hf O O O O O O O O W O La La O W O O La O O La La O W O O O O W La O O O W W O O O O O", "tags": "000101110101011001100000000101101110000000101101110011000101111110111101122221211211221121212222121122221221211221121212221111222112111211111212111111111111111111111111111111111111111", "positions_angstrom": [[1.98, 3.914, 8.001], [7.871, 2.614, 8.118], [5.545, 5.747, 6.622], [5.361, 7.96, 10.442], [4.013, 0.08, 6.042], [2.302, 1.008, 12.364], [3.32, 3.593, 10.4], [9.548, 3.137, 15.341], [9.98, 6.447, 5.241], [9.854, 2.606, 16.813], [4.756, 4.007, 8.39], [6.839, 0.371, 11.964], [0.583, 4.335, 8.73], [5.634, 4.358, 11.043], [3.778, 7.789, 10.928], [0.914, 9.46, 8.98], [7.845, 2.907, 6.503], [0.786, 1.419, 12.838], [2.235, 10.256, 9.553], [8.814, 4.104, 5.982], [8.344, 1.584, 5.668], [6.611, 7.559, 8.3], [1.002, 4.284, 5.587], [5.262, 9.753, 6.658], [1.362, 9.98, 6.466], [8.335, 0.04, 6.19], [10.143, 5.045, 6.081], [10.185, 0.812, 13.831], [5.351, 8.254, 6.035], [6.024, 0.482, 14.936], [11.176, 6.695, 13.517], [2.798, 0.661, 8.294], [2.271, 8.444, 15.199], [7.688, 9.722, 12.774], [9.148, 1.994, 14.264], [9.176, 7.733, 5.879], [5.084, 4.227, 6.82], [10.095, 8.07, 7.176], [2.203, 3.553, 6.412], [0.196, 9.522, 7.531], [6.27, 3.27, 6.252], [4.989, 9.603, 8.245], [6.895, 0.95, 10.455], [9.394, 0.018, 7.445], [8.282, 1.785, 10.414], [4.898, 3.436, 9.931], [2.123, 1.965, 6.107], [2.483, 4.908, 10.799], [9.288, 10.119, 13.109], [7.007, 10.022, 9.617], [6.756, 10.362, 6.53], [8.835, 9.25, 5.261], [3.253, 6.303, 10.5], [4.513, 10.35, 14.808], [10.26, 2.956, 8.903], [2.582, 0.539, 6.695], [6.294, 7.138, 6.752], [3.076, 8.987, 10.135], [7.734, 7.048, 6.071], [0.376, 0.137, 15.126], [8.444, 4.469, 10.067], [7.434, 5.495, 14.917], [10.708, 8.254, 17.472], [2.141, 4.703, 12.415], [2.098, 0.806, 10.748], [10.331, 5.324, 7.683], [5.601, 1.917, 10.05], [1.015, 5.014, 10.128], [8.711, 3.022, 9.445], [6.151, 5.202, 15.888], [3.7, 4.014, 6.004], [6.015, 8.813, 9.199], [7.458, 7.118, 20.638], [2.134, 6.886, 24.706], [5.632, 0.203, 26.234], [0.384, 0.516, 24.407], [5.63, 3.01, 26.172], [10.9, 4.668, 20.576], [9.135, 1.636, 24.701], [9.085, 0.584, 20.991], [8.394, 4.254, 15.492], [2.132, 0.203, 26.229], [3.843, 3.206, 22.084], [8.794, 9.82, 16.537], [5.635, 8.263, 26.18], [5.635, 6.887, 24.71], [2.042, 2.268, 18.692], [4.159, 8.649, 17.513], [3.885, 9.552, 25.805], [7.363, 1.915, 20.643], [0.385, 9.554, 25.803], [5.531, 4.403, 21.922], [3.883, 0.518, 24.414], [9.134, 5.451, 26.231], [5.629, 5.45, 26.233], [7.388, 8.295, 24.228], [2.062, 5.915, 20.847], [0.383, 5.77, 24.411], [1.992, 0.564, 20.825], [5.592, 9.654, 22.411], [2.132, 5.45, 26.227], [3.883, 5.77, 24.411], [2.13, 3.01, 26.166], [7.383, 5.771, 24.418], [10.804, 1.862, 20.654], [3.877, 3.04, 24.216], [0.381, 4.299, 25.796], [2.108, 7.14, 22.523], [0.383, 8.29, 24.225], [10.863, 7.177, 20.547], [0.386, 3.284, 22.08], [3.88, 4.3, 25.797], [5.632, 1.636, 24.704], [9.091, 1.926, 22.573], [5.665, 7.138, 22.527], [7.385, 9.553, 25.809], [5.603, 1.93, 22.572], [2.132, 1.635, 24.698], [5.723, 0.574, 20.962], [2.137, 8.261, 26.175], [9.132, 3.012, 26.17], [0.378, 3.041, 24.213], [10.854, 8.532, 22.096], [5.78, 5.98, 20.648], [7.385, 8.494, 22.153], [5.326, 2.81, 18.395], [7.382, 3.044, 24.218], [7.384, 0.521, 24.42], [9.135, 8.262, 26.183], [3.92, 1.864, 20.514], [3.476, 4.381, 20.097], [7.382, 4.301, 25.802], [7.369, 3.296, 22.062], [3.915, 8.459, 22.09], [2.153, 9.64, 22.24], [9.138, 0.204, 26.231], [9.187, 5.853, 20.868], [2.147, 1.884, 22.503], [3.918, 6.982, 20.642], [10.759, 9.916, 20.57], [7.118, 8.418, 18.012], [3.892, 8.294, 24.224], [8.281, 6.831, 15.104], [9.135, 6.889, 24.711], [5.764, 0.128, 18.872], [6.997, 9.871, 14.237], [3.272, 4.272, 17.288], [5.694, 5.686, 18.652], [3.73, 7.775, 12.529], [3.992, 9.858, 20.47], [3.769, 0.935, 17.162], [3.366, 2.121, 12.793], [3.62, 8.848, 14.171], [9.178, 7.116, 22.541], [7.292, 6.058, 11.283], [9.984, 8.321, 15.005], [7.396, 9.884, 20.7], [3.981, 10.163, 18.365], [9.137, 9.652, 22.468], [0.66, 5.963, 16.068], [4.356, 6.431, 16.839], [6.492, 0.507, 16.495], [0.379, 3.822, 14.573], [4.928, 3.598, 13.452], [7.238, 4.135, 17.988], [4.837, 7.707, 14.83], [7.507, 10.067, 17.763], [2.18, 10.189, 18.873], [7.734, 8.254, 12.151], [6.031, 1.983, 14.402], [9.444, 5.832, 18.492], [1.457, 5.206, 14.044], [0.365, 0.624, 17.528], [3.039, 5.398, 14.803], [9.106, 4.426, 22.325], [8.754, 0.499, 18.805], [0.44, 6.524, 17.76], [3.572, 3.214, 18.659], [6.972, 5.174, 13.39], [2.214, 4.438, 22.297], [1.969, 6.256, 18.627], [2.666, 10.053, 12.974], [7.539, 4.604, 20.335]]}, "run_times": ["melt and quench of 2 cells with the learned potential PET-MAD, 64 runs (183 atoms): 2,870 to 6,989 s each on 4 vCPUs (AMD EPYC, Intel Xeon).", "r²SCAN relaxation, 127 runs (183 atoms): 169 to 1,057 s each on 16 vCPUs (AMD EPYC, Intel Xeon).", "HSE06 single point, 3 runs (183 atoms): 567 to 1,254 s each on 16 vCPUs (AMD EPYC, Intel Xeon)."]}